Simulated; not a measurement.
{"formula": "Pd3Au2Ga", "space_group": "Cmmm", "property": "electric field gradients and quadrupole couplings", "method": {"name": "r²SCAN", "program": "our DFT code", "known_error": "These runs use's own PAW data, which differ from the ground state's."}, "notes": ["The gradients are for atoms at rest. Vzz is the tensor's principal value of largest size. A coupling is the size of eQVzz/h, for the isotope's tabulated quadrupole moment Q (Stone, IAEA, INDC(NDS)-0833, 2021). A site's number counts its element's sites in the structure's order.", "Spin–orbit coupling is left out, which can move the gradients at and beside Au. In our tests it moved some heavy elements' by next to nothing, and Bi's in Bi₂Se₃ by over half."], "caution": "Some of these results are doubtful; see the notes after them.", "values": {"sites": {"Pd1": {"Vzz_1e21_V_per_m2": -3.48, "asymmetry": 0.85, "isotope": "105Pd", "quadrupole_coupling_size_MHz": 55.5, "highest_NQR_line_MHz": 15.1}, "Pd2": {"Vzz_1e21_V_per_m2": -3.33, "asymmetry": 0.73, "isotope": "105Pd", "quadrupole_coupling_size_MHz": 53.2, "highest_NQR_line_MHz": 14.7}, "Au1": {"Vzz_1e21_V_per_m2": -6.37, "asymmetry": 0.49, "Vzz_axis": "along a", "isotope": "197Au", "quadrupole_coupling_size_MHz": 84.2, "highest_NQR_line_MHz": 43.7}, "Au2": {"Vzz_1e21_V_per_m2": -3.91, "asymmetry": 0.4, "Vzz_axis": "along c", "isotope": "197Au", "quadrupole_coupling_size_MHz": 51.8, "highest_NQR_line_MHz": 26.6}, "Au3": {"Vzz_1e21_V_per_m2": -3.12, "asymmetry": 0.0, "Vzz_axis": "along b", "isotope": "197Au", "quadrupole_coupling_size_MHz": 41.3, "highest_NQR_line_MHz": 20.6}, "Ga": {"Vzz_1e21_V_per_m2": -2.15, "asymmetry": 0.39, "isotope": "69Ga", "quadrupole_coupling_size_MHz": 8.9, "highest_NQR_line_MHz": 4.56}}}, "structure": {"cell": {"a": 4.195, "b": 12.59, "c": 7.102}, "sites": [["Pd", "4k", 0, 0, 0.2585], ["Pd", "8n", 0, 0.3254, 0.2782], ["Au", "2b", 0.5, 0, 0], ["Au", "2c", 0.5, 0, 0.5], ["Au", "4i", 0, 0.1673, 0], ["Ga", "4j", 0, 0.1578, 0.5]], "relaxed_in": "r²SCAN", "starting_structure": "a calculated one from the Alexandria database"}, "ground_state": {"method": "r²SCAN", "program": "our DFT code", "energy_above_hull_meV_per_atom": 14, "magnetic_order": "none"}, "notes_on_the_results": {"notes": ["At Au3, a coarser mesh of k-points changes the gradient by 13%.", "By Löwdin's projections in our DFT code, Au1's d orbitals hold 9.77 electrons, and dxy + dx²−y² − (dxz + dyz)/2 − dz² is +0.02, with z along the axis of Vzz; Au2's d orbitals hold 9.67 electrons, and dxy + dx²−y² − (dxz + dyz)/2 − dz² is −0.05, with z along the axis of Vzz; Au3's d orbitals hold 9.75 electrons, and dxy + dx²−y² − (dxz + dyz)/2 − dz² is 0.00, with z along the axis of Vzz. These counts move charge from anions to cations, so they compare only between sites with like neighbours, and to about 0.03 electron. A positive imbalance makes Vzz more positive, but uneven p orbitals, which aren't counted, often outweigh it.", "The gradient at Pd1 and Pd2 is what is left of large parts that cancel. In our repeats of gradients over 0.3 × 10²¹ V/m² that passed our other checks, our DFT code's and VASP's sizes differed by over a quarter at 3 of 36 sites of Pd.", "The gradient at Au1, Au2 and Au3 is less sure than the known error says. Those of linear gold(I) were 11 to 38% too small, and those of square-planar gold(III) up to 1.9 mm/s off, most of all where the measured one is near zero.", "At Pd1, Pd2 and Ga, a coarser mesh of k-points may change the gradient by up to a quarter, or by 0.04 × 10²¹ V/m² where it is small.", "Where the asymmetry is near 1, Vzz's sign and axis say little."]}, "run_times": {"this_property": ["Our DFT code, r²SCAN single point with electric field gradients (12 atoms, 1,050 k-points): 1.9 min on 4 vCPUs (Intel Xeon).", "Our DFT code, r²SCAN single point with electric field gradients on a coarser k-mesh as a check (12 atoms, 480 k-points): 29 s on 4 vCPUs (Intel Xeon).", "Our DFT code, r²SCAN single point (12 atoms, 480 k-points): 77 s on 4 vCPUs (AMD EPYC).", "Together these used 15 vCPU-minutes."]}}